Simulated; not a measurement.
{"formula": "La2IrAgGe4", "space_group": "Amm2", "property": "Bader charges", "method": {"name": "r²SCAN, with Bader's analysis of the density", "program": "our DFT code", "known_error": "In our tests on over 100 crystals, our DFT code's and VASP's mean charges of an element differed by 0.01 e in the median, and by about 0.3 e at most, in perchlorates, where our DFT code's match a calculation with all the electrons."}, "notes": ["Sites are numbered by element in the order of the structure's list, and are given only where an element's atoms differ by 0.05 e or more.", "A Bader charge is not an oxidation state: in a salt it's usually smaller, and in an alloy it also counts how the atoms share the space.", "Our own script averages the atoms' charges, and gives any maximum of the density on a bond between two like atoms of a non-metal or metalloid to those atoms.", "Electrons between the atoms, as in an electride, count as an atom's unless the density has a maximum there.", "The values leave out spin–orbit coupling."], "values": {"mean_charges_e": {"La": 1.57, "Ir": -1.23, "Ag": -0.57, "Ge": -0.33}, "charges_of_unlike_sites_e": {"Ge1": -0.05, "Ge2": -0.5, "Ge3": -0.75, "Ge4": -0.03}, "mean_basin_volumes_Å3": {"La": 22.7, "Ir": 23.0, "Ag": 20.4, "Ge": 21.0}}, "structure": {"cell": {"a": 4.433, "b": 4.453, "c": 17.509}, "sites": [["La", "2a", 0, 0, 0], ["La", "2b", 0.5, 0, 0.2188], ["Ir", "2a", 0, 0, 0.7934], ["Ag", "2b", 0.5, 0, 0.441], ["Ge", "2a", 0, 0, 0.3581], ["Ge", "2a", 0, 0, 0.6552], ["Ge", "2b", 0.5, 0, 0.5833], ["Ge", "2b", 0.5, 0, 0.8582]], "relaxed_in": "r²SCAN", "starting_structure": "a calculated one from the Open Quantum Materials Database"}, "ground_state": {"method": "r²SCAN", "program": "our DFT code", "energy_above_hull_meV_per_atom": 39, "magnetic_order": "none"}, "run_times": {"this_property": ["Our DFT code, r²SCAN single point with Bader charges (8 atoms, 512 k-points): 51 s on 4 vCPUs (AMD EPYC)."]}}